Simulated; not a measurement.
{"formula": "C12H12N2", "space_group": "P-1", "property": "relaxed structure and formation energy", "method": {"name": "r²SCAN+rVV10", "program": "dft", "known_error": "On molecular and organic crystals with hydrogen in our tests, none with a Hubbard U, it put 14 formation energies 0.1 eV per atom below their measured enthalpies, and made volumes 5% too small, on average. Its competing phases and elements may have used any of our builds. Put on one zero, their energies agreed within 0.13 meV per atom in nine of ten, but about one magnetic run in fifty ended in another state."}, "notes": ["The hull is built from a list of measured and predicted phases of these elements, in the same method. Most of those were relaxed by a learned potential and then loosely by DFT, which in a few left the potential's cell as it was.", "The formation energy leaves out zero-point energy, which matters with so much hydrogen, and in our tests those of compounds rich in N–H bonds lay 0.06 to 0.19 eV per atom below their measured enthalpies.", "The cohesive energy is relative to free atoms, and not to free molecules.", "An organic compound can lie far above the hull and still keep, since its bonds change only over high barriers.", "The groups are judged by their atoms' distances, and leave out bonds to metals.", "A label such as C1 counts that element's sites, in the structure's order.", "The formation energy is relative to graphite, H₂ molecules and N₂ molecules.", "Our list of phases has no other structure of this formula, so none was compared.", "In a crystal of molecules, the gap in r²SCAN+rVV10 was typically 35 to 45% narrower than by G₀W₀ in our tests."], "structure": {"cell": {"a": 5.789, "b": 7.872, "c": 10.412, "alpha": 95.81, "beta": 90.9, "gamma": 95.17}, "sites": [["C", "2i", 0.0181, 0.2943, 0.0911], ["C", "2i", 0.0744, 0.3437, 0.3214], ["C", "2i", 0.1439, 0.2695, 0.2003], ["C", "2i", 0.1726, 0.6091, 0.8984], ["C", "2i", 0.2231, 0.5366, 0.7765], ["C", "2i", 0.2689, 0.1002, 0.649], ["C", "2i", 0.3013, 0.7748, 0.2397], ["C", "2i", 0.3213, 0.0738, 0.7758], ["C", "2i", 0.3539, 0.7499, 0.3671], ["C", "2i", 0.376, 0.2175, 0.4392], ["C", "2i", 0.431, 0.1888, 0.5765], ["C", "2i", 0.4639, 0.863, 0.1681], ["H", "2i", 0.0707, 0.2399, -0.0027], ["H", "2i", 0.1509, 0.4021, 0.5137], ["H", "2i", 0.1009, 0.0511, 0.6059], ["H", "2i", 0.1332, 0.7246, 0.1976], ["H", "2i", 0.195, 0.0022, 0.83], ["H", "2i", 0.2743, 0.5864, 0.9819], ["H", "2i", 0.2267, 0.6826, 0.4235], ["H", "2i", 0.294, 0.1968, 0.1937], ["H", "2i", 0.3666, 0.457, 0.7633], ["H", "2i", 0.3309, 0.0935, 0.3827], ["H", "2i", 0.4236, 0.8824, 0.0687], ["H", "2i", 0.4692, 0.7223, 0.6032], ["N", "2i", 0.1044, 0.5572, 0.669], ["N", "2i", 0.1807, 0.3198, 0.4339]], "relaxed_in": "r²SCAN+rVV10", "before_relaxation": {"source": "a measured one from the Crystallography Open Database", "space_group": "P-1", "cell": {"a": 5.901, "b": 8.025, "c": 10.561, "alpha": 95.47, "beta": 91.24, "gamma": 94.78}, "sites": [["C", "2i", 0.0186, 0.2933, 0.0985], ["C", "2i", 0.0735, 0.3406, 0.3241], ["C", "2i", 0.14, 0.2676, 0.2055], ["C", "2i", 0.1648, 0.6099, 0.893], ["C", "2i", 0.215, 0.5397, 0.7745], ["C", "2i", 0.272, 0.1023, 0.6501], ["C", "2i", 0.3111, 0.774, 0.2405], ["C", "2i", 0.3252, 0.0764, 0.774], ["C", "2i", 0.3638, 0.749, 0.3654], ["C", "2i", 0.3717, 0.218, 0.443], ["C", "2i", 0.4275, 0.1907, 0.5783], ["C", "2i", 0.4669, 0.8616, 0.1706], ["H", "2i", 0.0594, 0.2455, 0.0195], ["H", "2i", 0.1266, 0.3616, 0.5053], ["H", "2i", 0.1311, 0.0604, 0.614], ["H", "2i", 0.1708, 0.7317, 0.2038], ["H", "2i", 0.2202, 0.0168, 0.8207], ["H", "2i", 0.2507, 0.593, 0.9649], ["H", "2i", 0.2573, 0.6909, 0.4122], ["H", "2i", 0.264, 0.2032, 0.2002], ["H", "2i", 0.3367, 0.4731, 0.7683], ["H", "2i", 0.3383, 0.1103, 0.3935], ["H", "2i", 0.432, 0.8788, 0.0868], ["H", "2i", 0.4978, 0.7242, 0.5932], ["N", "2i", 0.101, 0.5606, 0.6674], ["N", "2i", 0.1779, 0.3165, 0.4357]]}}, "values": {"formation_energy_eV_per_atom": -0.029, "energy_above_hull_meV_per_atom": 158, "cohesive_energy_eV_per_atom": 5.03, "band_gap_eV": 3.15, "gap_is_direct": true, "least_direct_gap_eV": 3.15, "density_g_per_cm3": 1.3, "volume_Å3_per_atom": 9.04, "magnetic_order": "none", "covalent_groups_of_non_metals_per_formula_unit": {"C12H12N2": 1}, "dimensions_of_bonding": 0, "is_polar": false, "nearest_neighbours_Å": {"H–N": 1.03, "C–H": 1.08, "C–N": 1.33, "C–C": 1.38}, "neighbours": {"C1, C3, C4, C6, C7, C8, C9 and C12": "1 H at 1.08 to 1.09 Å and 2 C at 1.38 to 1.41 Å (C–C–C 117 to 121°)", "C2": "2 N at 1.35 Å and 1 C at 1.41 Å", "C5": "1 H at 1.09 Å, 1 N at 1.33 Å and 1 C at 1.38 Å (N–C–C 124°)", "C10": "2 H at 1.10 Å (107° apart), 1 N at 1.45 Å and 1 C at 1.50 Å (N–C–C 110°)", "C11": "3 C (1 at 1.39, 1 at 1.40 and 1 at 1.50 Å)", "H1, H3, H4, H5, H6, H7, H8, H9, H10, H11 and H12": "1 C at 1.08 to 1.10 Å", "H2": "1 N at 1.03 Å, facing 1 N at 1.96 Å (N–H···N 178°)", "N1": "2 C at 1.33 and 1.35 Å (118° apart)", "N2": "1 H at 1.03 Å and 2 C at 1.35 and 1.45 Å (C–N–C 122°)"}, "lowest_mixture_of_other_formulas": [{"formula": "C", "share_of_atoms": 0.404}, {"formula": "NH3", "space_group": "P2_13", "share_of_atoms": 0.308, "formation_energy_eV_per_atom": -0.365, "structure_is_from": "the Materials Project"}, {"formula": "CH4", "space_group": "I-43m", "share_of_atoms": 0.288, "formation_energy_eV_per_atom": -0.258, "structure_is_from": "the Materials Project"}], "energy_above_that_mixture_meV_per_atom": 158}, "measured": ["Measured at an unlisted temperature: a = 5.901 Å, b = 8.025 Å, c = 10.561 Å, α = 95.47°, β = 91.24° and γ = 94.78° (Wang et al., Acta Crystallographica E, 2010; COD 2228535). The relaxed volume is 5.2% smaller. In the measured cell, the relaxed fractional coordinates put every atom but H within 0.08 Å of its measured place, and every H within 0.35 Å. A measured place of H is often rough, above all where it was found with X-rays, which hardly see H and put it too near the atom that it is bonded to."], "notes_on_the_results": {"notes": ["DFT reaches this structure both by itself and after a learned potential has taken the relaxation's first steps. No distortion of lower symmetry was looked for, except any that an order of spins or orbitals brings, so the crystal may be unstable against one.", "Its volume ends 5% smaller than in the measured structure from which it began. The calculation leaves out thermal and zero-point expansion.", "The strongest bonds, judged by their lengths, form separate C₁₂H₁₂N₂ groups, and the shortest contact between those is H–N at 1.96 Å. Between atoms other than H it is N–N at 2.99 Å.", "No moments survive from a start with parallel spins.", "The band gap is direct, at the zone-boundary point k = (0.5, −0.5, 0). Here k is in the reciprocal axes of the conventional cell."]}, "run_times": {"relaxation_and_ground_state": ["The learned potential PET-MAD, first guess at the structure, which DFT may not use (52 atoms): 3.9 min on 4 vCPUs (AMD EPYC).", "r²SCAN+rVV10 single point, 2 runs (52 atoms, spin-polarised): 10 s (18 k-points) and 12 s (24 k-points) on 16 vCPUs (AMD EPYC).", "r²SCAN+rVV10 relaxation, 3 runs (52 atoms): from 17 s (12 k-points, 13 steps) to 27 s (18 k-points, 14 steps) on 16 vCPUs (AMD EPYC), summing to 64 s.", "r²SCAN+rVV10 single point with band energies, 3 runs (52 atoms, 24 k-points): from 11 s (bands at 30 k-points) to 18 s (bands at 81 k-points) on 16 vCPUs (AMD EPYC), summing to 43 s.", "Together these used 50 vCPU-minutes."]}}